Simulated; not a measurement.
{"formula": "PdSe2", "space_group": "Pbca", "property": "the electronic and static permittivities, Born charges and optical vibrations at Γ", "method": {"name": "the dielectric response, starting from the crystal as relaxed in HSE06+D3", "program": "our DFT code", "run_in": "HSE06+D3", "as_run": ["Our DFT code calculated the response to a field and the vibrations at Γ by perturbation theory in HSE06+D3, for the relaxed crystal. The force constants come from a coarser k-mesh than usual, on which soft polar vibrations come out too soft."], "by_quantity": ["birefringence: HSE06+D3, of the electrons alone, at long wavelengths; in size", "refractive index: HSE06+D3, of the electrons alone, at long wavelengths"], "in_general": "Perturbation theory gives the electronic permittivity and, except in most magnets, the Born charges. Where it can't take the ground state's functional, another stands in. Harmonic vibrations give the ions' part. Against measurements, r²SCAN's electronic permittivity was typically 5% off (HSE06's 2%), at worst 31% high or 66% low, and the top frequency 3%. Across 120 crystals, r²SCAN's static permittivity was typically 4% off below 20, and 21% above. Our DFT code gives the electrons' response and force constants. A repeat uses VASP. Our own scripts take slopes where runs give only forces or Berry phases, impose symmetry and sum rules, find the modes, and apply Gonze and Lee's formulas."}, "values": {"electronic_permittivity": 12.31, "static_permittivity": 13.1, "refractive_index": 3.509, "birefringence": 0.964, "lowest_optical_vibration_at_Γ_in_cm⁻¹": 23, "highest_vibration_at_Γ_without_the_longitudinal_shift_in_cm⁻¹": 291, "highest_vibration_at_Γ_with_the_longitudinal_shift_in_cm⁻¹": 291}, "structure": {"cell": {"a": 5.701, "b": 5.817, "c": 7.546}, "sites": [["Pd", "4a", 0, 0, 0], ["Se", "8c", 0.111, 0.1175, 0.4046]], "relaxed_in": "HSE06+D3", "starting_structure": "a measured one from the Crystallography Open Database"}, "notes_on_the_results": {"notes": ["Our DFT code calculated the response to a field and the vibrations at Γ by perturbation theory in HSE06+D3, for the relaxed crystal. The force constants come from a coarser k-mesh than usual, on which soft polar vibrations come out too soft.", "Electronic permittivity ε∞, with the ions held: 14.50 along a, 14.34 along b and 8.09 along c, with a mean of 12.31. Well below the gap and above the vibrations, the mean gives a refractive index of 3.509, and the birefringence is 0.964. Light that passes straight through the layers has indices of 3.787 and 3.808, which differ by 0.022.", "Born charges in e, as means over directions: Pd −0.46 (principal values −0.93, −0.67 and +0.20), Se +0.23 (principal values −0.47, −0.02 and +1.19).", "Static permittivity, with the ions free and the cell held: 15.6 along a, 15.7 along b and 8.17 along c, with a mean of 13.1. For a field straight across the layers it is 8.17. Of the 0.82 that the ions add to the mean, 0.38 comes from the vibration at 121 cm⁻¹ (kinetic energy 65% Se and 35% Pd), 0.19 from that at 136 cm⁻¹ (55% Se and 45% Pd) and 0.11 from that at 108 cm⁻¹ (96% Se). The polar vibrations' mean frequency, weighted by what each adds and taken over inverse squares, is 126 cm⁻¹. That leaves out those under 108 cm⁻¹, which together add only 0.04.", "Optical vibrations at Γ, without the longitudinal shift, run from 23 to 291 cm⁻¹, and number 33. The lowest one's kinetic energy is 58% Se and 42% Pd, and the highest one's 100% Se. With the field that a long polar wave brings, the polar vibrations reach 273 cm⁻¹ at most, so the highest frequency is still the 291 of one that isn't polar."]}, "run_times": {"this_calculation": ["Our DFT code, HSE06+D3 DFPT Γ-point phonons with their ground state (12 atoms, 3×3×3 k-mesh): 9.8 min on 16 vCPUs (Intel Xeon).", "Our DFT code, HSE06 single point (12 atoms, 36 k-points): 26 s on 16 vCPUs (Intel Xeon).", "Our DFT code, HSE06 DFPT permittivity and Born charges with their ground state (12 atoms, 36 k-points, 384-point k-mesh for the field's response in a reduced basis, 12-point k-mesh for the exact exchange in that response): 55 min on 32 vCPUs (Intel Xeon).", "Together these used 32 vCPU-hours."]}}